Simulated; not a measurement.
{"formula": "Ba2LaPaO6", "space_group": "P2_1/c", "property": "orbital make-up of the electronic states", "method": {"name": "r²SCAN, with Löwdin's projections of the states", "program": "our DFT code", "known_error": "In our tests on 61 crystals, our DFT code and VASP agreed within 0.05 eV on a centre and 1 point on a share nine times in ten, but another choice of orbitals often changes a share by 10 to 60% of itself, and typically moves a centre by 0.1 eV, or by 0.3 for an early metal's d and 0.7 for a metal's p."}, "notes": ["Our DFT code projects the states on free atoms' orbitals, made orthogonal by Löwdin's method, and our own script averages over energy, so counts and shares are approximate.", "A shell's centre is the mean energy of the middle 80% of its filled states, over all its element's atoms, and its marks are the means around their 10% and 90% points. Its count includes its share of the bonds, so a formally empty shell has one too.", "What a shell has below the lowest energy that is counted, as in the 2s bands of N, O and F, is left out, so its count can be short.", "Energies are from the valence-band top, and states are counted down to −12 eV, or −17 for Ba 5p. A shell may have gaps between its marks, so its centre is a mean and needn't be a level. Weight in a distant band can pull a mark far out, and the centre too.", "In reality the 5f states of Pa are much changed by spin–orbit coupling and by correlation, which are left out, so their figures are only a rough guide.", "The shares of the highest filled and the lowest empty state are means over any states that are degenerate with them. Those within 0.3 eV can differ, since a flatter band nearby can outweigh that state.", "The rest of the states lies in shells that aren't named, such as most elements' outer s, or in no orbital, as between the atoms. Most metals' empty p shells aren't projected on, so their neighbours' counts and shares take in part of that weight.", "The empty d shell of Ba is projected on for the shares, and not for the counts.", "The d shells of Ba, La and Pa are wide enough to take in part of the neighbours' states, so their weight in the filled states can be too high.", "The f shell of La is empty in the free atom, so its count is mixed in from other states, and its weight in the filled states depends much on the projection.", "These states are calculated without spin–orbit coupling, which would split Ba 5p.", "The remaining notes are on the crystal's structure and ground state.", "Few compounds of Pa have been made, so a missing competing phase is likelier than usual.", "Where empty 5f levels set the gap, that in r²SCAN can be far narrower than a hybrid functional's, and we haven't tested it against measurement.", "With spin–orbit coupling a gap in r²SCAN is usually too narrow, so it needn't be nearer the real one than the gap without."], "values": {"filled_shells": {"Ba 5p": {"electrons_per_atom": 5.9, "centre_eV": -10.86, "lower_mark_eV": -11.0, "upper_mark_eV": -10.2}, "La 5d": {"electrons_per_atom": 1.3, "centre_eV": -2.09, "lower_mark_eV": -4.5, "upper_mark_eV": -0.8}, "La 4f": {"electrons_per_atom": 0.3, "centre_eV": -1.13, "lower_mark_eV": -2.4, "upper_mark_eV": -0.2}, "Pa 6d": {"electrons_per_atom": 1.7, "centre_eV": -2.49, "lower_mark_eV": -4.4, "upper_mark_eV": -1.9}, "Pa 5f": {"electrons_per_atom": 1.5, "centre_eV": -1.33, "lower_mark_eV": -2.0, "upper_mark_eV": -0.3}, "O 2p": {"electrons_per_atom": 4.9, "centre_eV": -1.5, "lower_mark_eV": -2.7, "upper_mark_eV": -0.4}}, "shares_within_0.3_eV_of_the_valence_band_top_percent": {"O 2p": 79, "Pa 5f": 7, "Ba 5d": 2, "La 4f": 2, "La 5d": 1, "the rest": 10}, "shares_within_0.3_eV_of_the_conduction_band_bottom_percent": {"Pa 5f": 95, "Ba 5d": 3, "La 5d": 1, "the rest": 1}, "shares_of_the_highest_filled_state_percent": {"O 2p": 80, "Pa 5f": 5, "Ba 5d": 2, "La 4f": 1, "the rest": 12}, "shares_of_the_lowest_empty_state_percent": {"Pa 5f": 92, "Ba 5d": 5, "La 5d": 1, "O 2p": 1, "the rest": 1}}, "structure": {"cell": {"a": 6.307, "b": 6.345, "c": 10.91, "beta": 125.12}, "sites": [["Ba", "4e", 0.2589, 0.031, 0.7498], ["La", "2a", 0, 0, 0], ["Pa", "2d", 0.5, 0, 0.5], ["O", "4e", 0.1737, 0.0279, 0.2636], ["O", "4e", 0.2727, 0.7007, 0.0463], ["O", "4e", 0.3515, 0.225, 0.051]], "relaxed_in": "r²SCAN", "starting_structure": "a calculated one from the Alexandria database"}, "ground_state": {"method": "r²SCAN", "program": "our DFT code", "energy_above_hull_meV_per_atom": 0, "magnetic_order": "none"}, "notes_on_the_results": {"notes": ["The highest energy at which Ba 5p holds most of the states is −10.60 eV, and the next band begins 7.40 eV above that."]}, "run_times": {"this_property": ["Our DFT code, r²SCAN single point with density of states, 2 runs (20 atoms, 48 k-points, 567-point k-mesh for the density of states): 74 to 78 s each on 16 vCPUs (Intel Xeon).", "Of these, the runs added for the analysis of the shells (methods run: r²SCAN) used 20 vCPU-minutes.", "Of these, the runs added for the analysis of the band edges (methods run: r²SCAN) used 21 vCPU-minutes.", "A calculation may also rest on runs that weren't added for it."]}}